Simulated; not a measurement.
{"formula": "UPdSb2", "space_group": "P4/nmm", "property": "Bader charges", "method": {"name": "r²SCAN, with Bader's analysis of the density", "program": "our DFT code", "known_error": "In our tests on over 100 crystals, our DFT code's and VASP's mean charges of an element differed by 0.01 e in the median, and by about 0.3 e at most, in perchlorates, where our DFT code's match a calculation with all the electrons."}, "notes": ["Sites are numbered by element in the order of the structure's list, and are given only where an element's atoms differ by 0.05 e or more.", "A Bader charge is not an oxidation state: in a salt it's usually smaller, and in an alloy it also counts how the atoms share the space.", "Our own script averages the atoms' charges, and gives any maximum of the density on a bond between two like atoms of a non-metal or metalloid to those atoms.", "Electrons between the atoms, as in an electride, count as an atom's unless the density has a maximum there.", "The values leave out spin–orbit coupling.", "The remaining notes are on the crystal's structure and ground state.", "A partly filled 5f shell has several states in r²SCAN, and a calculation can end in one that is up to 0.1 eV per atom above the lowest, with another gap and another ranking of the magnetic orders. In our tests, r²SCAN's volumes for metals with moments on uranium ran from 4% too small to 7% too large.", "DFT can miss strong correlation in the 5f bands of uranium, so the real states at the Fermi level may be quite different.", "r²SCAN can give a metal moments that are too large, or that the real one lacks, and can choose the wrong order."], "caution": "The crystal's structure or ground state is in some doubt; see the notes after the results.", "structure": {"origin_choice": 2, "cell": {"a": 4.398, "c": 9.807}, "sites": [["U", "2c", 0.25, 0.25, 0.2477], ["Pd", "2a", 0.75, 0.25, 0], ["Sb", "2b", 0.75, 0.25, 0.5], ["Sb", "2c", 0.25, 0.25, 0.834]], "relaxed_in": "r²SCAN", "starting_structure": "a calculated one from the Materials Project"}, "values": {"mean_charges_e": {"U": 1.52, "Pd": -0.57, "Sb": -0.48}, "charges_of_unlike_sites_e": {"Sb1": -0.52, "Sb2": -0.43}, "mean_basin_volumes_Å3": {"U": 22.1, "Pd": 18.7, "Sb": 27.0}}, "ground_state": {"method": "r²SCAN", "program": "our DFT code", "energy_above_hull_meV_per_atom": 0, "magnetic_order": "antiferromagnetic"}, "notes_on_the_results": {"notes": ["The remaining notes are on the crystal's structure and ground state.", "The ground state's moments on uranium are the spins alone, without the orbital moments that spin–orbit coupling brings. The real moments on uranium, and their order, may be quite different, and in many such metals they vanish.", "A distortion to a lower symmetry strains the crystal by up to 1.1% and shifts atoms by up to 0.05 Å, which is averaged out in the structure that is given.", "Spin–orbit coupling takes the ground state's density of states at the Fermi level from 0.57 to 0.41 per eV per atom. So large a change may come from a sharp peak, and is then unreliable."]}, "run_times": {"this_property": ["Our DFT code, r²SCAN single point with Bader charges (16 atoms, 240 k-points, spin-polarised): 8.1 min on 16 vCPUs (AMD EPYC)."]}}